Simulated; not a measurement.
{"property": "charge levels of a point defect", "host": "zinc-blende AlAs", "formula": "AlAs", "space_group": "F-43m", "defect": "a vacancy of As", "symbol": "v_As", "method": "The defects' values and the gaps are calculated by DFT, and not measured. The main ones are the hybrid HSE06's, with r²SCAN's beside them where those were obtained. The program is the DFT code, a plane-wave PAW code, at 420 eV, with one mean-value k-point in each supercell. In every functional the cell is held at r²SCAN's lattice, and the host's sites and the distances between them are r²SCAN's. At each charge r²SCAN relaxed many starts in the small cell (sites, bonds made or broken, spins and random moves), and the best of those in the main cell. HSE06 then relaxed the best few at the charges that might be stable, with further starts where a carrier might settle on one atom. In the main cell the lowest states' energies add r²SCAN's change from that k-point to a 2×2×2 mesh. Charged cells have Kumagai and Oba's correction (Phys. Rev. B 89, 195205), by our own code, with the static permittivity. Band edges are the perfect crystal's in the same functional, a hybrid's from a coarse mesh plus r²SCAN's change to a fine one, and they aren't shifted to the measured gap. As a check of the size, r²SCAN's lowest structures were relaxed again in the large cell. There is no spin–orbit coupling, dispersion term or vibrational energy. Each run's spin is collinear and fixed. Open shells with no net spin were tried only on dangling bonds in a covalent crystal, or where some moments had turned over by themselves. Holes on separate anions were mostly tried only with parallel spins, so their net spin is undecided.", "known_error": "Against 60 measured levels of pairs, most of them in Si and none a deep one in an oxide, this method's HSE06 missed by 0.09 eV on average and by at most 0.42, so close levels or spins may be in the wrong order, and 14 of the 60 came out metastable or at or beyond a band's edge. Against 18 measured binding energies HSE06 missed by 0.21 eV on average and by at most 0.74, nearly always binding too strongly. Other functionals' values weren't checked against measurements. Levels in wide-gap oxides and nitrides are probably less sure, since they move with the share of exact exchange. The large cell moved about 95% of r²SCAN's levels and bindings by 0.09 eV or less, though it tends to move a layered host's further. Searching 61 defects again, with three times the random moves, found a lower state in HSE06 for 5 of them, by 0.2 to 0.5 eV, and at 7 of 183 stable charges.", "definitions": "Each charge has the lowest sites, shape and spin that were found for it, so a level may join states on unlike sites. Levels are thermodynamic. Stable charges, structures and unlabelled values are HSE06's. A level at or just beyond an edge is of a localised state, and may lie inside the real gap, above all where HSE06's is too narrow. Another functional's values are for the same charges, from its own valence band, and may lie outside its own gap. They're left out where no such state was obtained in it, or its lowest isn't counted. A state isn't counted if a carrier has over 30% of its weight spread on the far half of the atoms, so shallow, hydrogen-like levels are missing, and such a donor or acceptor shows as charged across the gap. Nor is one in which the host breaks down at an extreme charge, by joining its anions with more holes than the parts bring or by further atoms leaving their sites, though most that have a milder charge's shape do count, as do most pairs with v_O at +2. Such states weren't searched in full. A state's energy is its cell's less the perfect cell's, with its electrons exchanged at the valence band's top and no reservoir for its atoms. Its nearest atoms are in Å from its middle. An atom's moment is the spin in its share of the cell, which can be a neighbour's dangling bond's. A small v is a vacancy.", "notes_with_values_in_HSE06_unless_they_name_another_method": [], "band_gap_eV": {"HSE06": 2.09, "r2SCAN": 1.82}, "stable_charges_in_HSE06": [3, 1, -1], "charge_transition_levels": [{"transition": "(+3/+1)", "above_valence_band_eV": {"HSE06": 0.33, "r2SCAN": 0.07, "r2SCAN_in_the_large_cell": 0.08}, "below_conduction_band_in_HSE06_eV": 1.76}, {"transition": "(+1/-1)", "above_valence_band_eV": {"HSE06": 1.29, "r2SCAN": 1.13, "r2SCAN_in_the_large_cell": 1.11}, "below_conduction_band_in_HSE06_eV": 0.8}], "levels_of_metastable_charges_between": [{"transition": "(+3/+2)", "above_valence_band_eV": {"HSE06": 0.46, "r2SCAN": 0.13, "r2SCAN_in_the_large_cell": 0.14}, "below_conduction_band_in_HSE06_eV": 1.63}, {"transition": "(+2/+1)", "above_valence_band_eV": {"HSE06": 0.2, "r2SCAN": 0.01, "r2SCAN_in_the_large_cell": 0.01}, "below_conduction_band_in_HSE06_eV": 1.89}, {"transition": "(+1/0)", "above_valence_band_eV": {"HSE06": 1.38, "r2SCAN": 1.14, "r2SCAN_in_the_large_cell": 1.13}, "below_conduction_band_in_HSE06_eV": 0.72}, {"transition": "(0/-1)", "above_valence_band_eV": {"HSE06": 1.21, "r2SCAN": 1.11, "r2SCAN_in_the_large_cell": 1.09}, "below_conduction_band_in_HSE06_eV": 0.88}], "states": [{"method": "HSE06, with r²SCAN's change to the finer mesh in its energy", "charge": 3, "stable_for_fermi_levels_eV": [0.0, 0.33], "net_spin_μB": 0, "structure": "A 4-fold site of As is empty.", "energy_eV": {"HSE06": 4859.762}, "of_which_Kumagai_Oba_correction_eV": 0.82, "nearest_atoms": ["Al -1.77 1.77 1.77", "Al -1.77 -1.77 -1.77", "Al 1.77 1.77 -1.77", "Al 1.78 -1.78 1.78"]}, {"method": "HSE06, with r²SCAN's change to the finer mesh in its energy", "charge": 2, "stable_for_fermi_levels_eV": null, "net_spin_μB": 1, "structure": "A 4-fold site of As is empty. Its largest moments, in μB, are 0.19 on Al, 0.19 on Al, 0.19 on Al and 0.16 on Al.", "energy_eV": {"HSE06": 4860.222}, "of_which_Kumagai_Oba_correction_eV": 0.32}, {"method": "HSE06, with r²SCAN's change to the finer mesh in its energy", "charge": 1, "stable_for_fermi_levels_eV": [0.33, 1.29], "net_spin_μB": 0, "structure": "A 4-fold site of As is empty.", "energy_eV": {"HSE06": 4860.426}, "of_which_Kumagai_Oba_correction_eV": 0.047, "nearest_atoms": ["Al -1.37 -1.36 -1.37", "Al -1.37 1.37 1.37", "Al 1.37 1.37 -1.38", "Al 1.39 -1.39 1.39"]}, {"method": "HSE06, with r²SCAN's change to the finer mesh in its energy", "charge": 0, "stable_for_fermi_levels_eV": null, "net_spin_μB": 1, "structure": "A 4-fold site of As is empty. Its largest moments, in μB, are 0.17 on Al, 0.15 on Al, 0.15 on Al and 0.13 on Al.", "energy_eV": {"HSE06": 4861.802}, "of_which_Kumagai_Oba_correction_eV": 0}, {"method": "HSE06, with r²SCAN's change to the finer mesh in its energy", "charge": -1, "stable_for_fermi_levels_eV": [1.29, 2.09], "net_spin_μB": 0, "structure": "A 4-fold site of As is empty. Of the host's other atoms, these have drawn together: Al–Al from 4.01 to 2.85 Å and Al–Al from 4.01 to 2.86 Å.", "energy_eV": {"HSE06": 4863.015}, "of_which_Kumagai_Oba_correction_eV": 0.172, "nearest_atoms": ["Al 1.52 1.00 -1.00", "Al -1.52 -1.00 -1.01", "Al -1.52 1.02 1.01", "Al 1.53 -1.01 1.01"]}, {"method": "HSE06, with r²SCAN's change to the finer mesh in its energy", "charge": -2, "stable_for_fermi_levels_eV": null, "net_spin_μB": 1, "structure": "A 4-fold site of As is empty. Of the host's other atoms, these have drawn together: Al–Al from 4.01 to 2.86 Å and Al–Al from 4.01 to 2.82 Å. Its largest moments, in μB, are 0.16 on Al, 0.15 on Al, 0.13 on Al and 0.12 on Al.", "energy_eV": {"HSE06": 4865.342}, "of_which_Kumagai_Oba_correction_eV": 0.56}, {"method": "HSE06, with r²SCAN's change to the finer mesh in its energy", "charge": -3, "stable_for_fermi_levels_eV": null, "net_spin_μB": 0, "structure": "A 4-fold site of As is empty. Of the host's other atoms, these have drawn together: Al–Al from 4.01 to 2.80 Å and Al–Al from 4.01 to 2.80 Å.", "energy_eV": {"HSE06": 4867.698}, "of_which_Kumagai_Oba_correction_eV": 1.162}], "search": {"charges_tried": [-3, -2, -1, 0, 1, 2, 3, 4, 5], "r2SCAN_relaxations_in_the_small_cell": 436, "r2SCAN_relaxations_in_the_main_cell": 72, "HSE06_relaxations": 22}, "host_crystal": {"lattice": "relaxed in r²SCAN", "primitive_cell_Å": ["2.8390 -2.8390 0.0000", "-2.8390 0.0000 -2.8389", "2.8390 2.8390 0.0000"], "atoms_Å": ["Al 0.0000 0.0000 0.0000", "As 1.4195 -1.4195 -1.4195"], "static_permittivity_in_r2SCAN_xx_yy_zz": [10.2, 10.2, 10.2], "supercells": {"small": {"atoms": 64, "nearest_image_Å": 11.4}, "main": {"atoms": 216, "nearest_image_Å": 17.0, "matrix": [[-3, -6, -3], [-3, 0, 3], [-3, 0, -3]], "k_point": [0.23, -0.23, -0.25]}, "large": {"atoms": 512, "nearest_image_Å": 22.7}}}, "run_times": ["search of many r²SCAN relaxations, four at a time, in the small cell, 9 runs (63 atoms): 730 to 2,429 s each on 16 vCPUs (AMD EPYC).", "r²SCAN relaxation, in the main cell, 73 runs: 5 to 15 s each on one H100.", "HSE06 band edges, in the primitive cell (2 atoms): 7 s on 32 vCPUs (AMD EPYC).", "r²SCAN band edges, in the primitive cell, 2 runs (2 atoms): 5 to 24 s each on 32 vCPUs (AMD EPYC).", "HSE06 relaxation, in the main cell, 23 runs: 11 to 54 s each on one H100.", "r²SCAN single point, in the main cell on 2×2×2 k-points, 23 runs: 8 to 17 s each on one H100.", "r²SCAN single point, in the main cell, 11 runs: 4 to 7 s each on one H100.", "r²SCAN relaxation, in the large cell, 8 runs: 11 to 45 s each on one H100."]}